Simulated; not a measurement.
{"formula": "LiGeBO4", "space_group": "I-4", "property": "point defect", "of": {"defect": "Ge on Li's site"}, "method": {"name": "HSE06 supercell at one k-point, with the atoms held where r²SCAN left them after a search in PBEsol, and corrected for its size", "program": "VASP 6.6.1, with our DFT code for the band gap and the permittivities, and pydefect 0.10.1 for the correction"}, "notes": ["Charges from +3 to −1 were calculated, in a supercell of 91 atoms whose images lie 10.1 Å apart. There, at one mean-value k-point, away from Γ, VASP relaxed 20 defect structures with PBEsol, and then, with r²SCAN, the best at each charge that the defect held. A relaxation stops, often at its first step in the second functional, once it is predicted to gain under 4 meV more in the first or 8 meV in the second, and that gain is counted. One that runs out of steps may have up to 50 meV left. The size correction (after Kumagai and Oba) uses a static permittivity of 6.0 to 6.9 by axis.", "Only the nearest neighbours are listed, so longer bonds may be left out.", "The remaining notes are on the crystal's structure and ground state.", "The gap in r²SCAN is typically 20 to 30% too narrow, by our tests."], "caution": "Some of these results are doubtful; see the notes after them.", "structure": {"cell": {"a": 4.496, "c": 6.909}, "sites": [["Li", "2a", 0, 0, 0], ["Ge", "2b", 0, 0, 0.5], ["B", "2c", 0, 0.5, 0.25], ["O", "8g", 0.1706, 0.287, 0.3679]], "relaxed_in": "r²SCAN", "starting_structure": "a measured one from the Crystallography Open Database"}, "values": {"host_band_gap_eV": 6.79, "stable_charges": [3, 1, -1], "further_charges_may_be_stable": true, "transition_levels": [{"charges": "+3/+1", "above_valence_band_eV": 2.18, "below_conduction_band_eV": 4.61}, {"charges": "+1/-1", "above_valence_band_eV": 4.84, "below_conduction_band_eV": 1.95}]}, "ground_state": {"method": "r²SCAN", "program": "our DFT code", "energy_above_hull_meV_per_atom": 0, "magnetic_order": "none"}, "notes_on_the_results": {"notes": ["VASP then ran HSE06 on five of the defect's structures and on the perfect cell, with the atoms held. Those are the states that were stable in r²SCAN or might become so, and the hybrid hasn't tested any other charge. The valence-band top is the perfect cell's highest level, moved by r²SCAN's step from its k-point to the true top, and the gap of 6.8 eV is HSE06's by our DFT code.", "As the Fermi level rises through the gap, the defect's charge goes from +3 to +1, then −1. (+3/+1) lies 2.18 eV above the valence-band top and 4.61 eV below the conduction-band bottom. It takes more than one electron at once, but there the charge +2 lies 0.08 eV higher, so near that a negative U isn't shown. (+1/−1) lies 4.84 eV above the valence-band top and 1.95 eV below the conduction-band bottom. It takes more than one electron at once (negative U), and there the charge 0 lies 0.75 eV higher.", "Counting from the valence-band top, the study from r²SCAN's energies, in the same gap, has (+3/+1) at 2.24 eV; (+1/−1) at 4.80 eV.", "At a charge of +3, it has 4 O at 1.82 Å, where Li had 4 O at 1.99 Å. At a charge of +1, it has 4 O at 2.17 Å, where Li had 4 O at 1.99 Å. At a charge of −1, it has 2 O at 1.98 to 2.17 Å, where Li had 4 O at 1.99 Å (of which 2 O are now 2.47 to 2.62 Å away), and lies 0.6 Å off the site, and one O atom has moved 1.1 Å off its site.", "HSE06 often makes so wide a gap too narrow, by a few tenths of an eV or, in the widest, by over 2 eV, so levels may lie further from one edge or both than is given, and one just inside the true gap may be missed."], "on_the_method": {"known_error": "This sort of defect wasn't checked systematically, but donors' levels deeper than 0.1 eV were 0.3 eV from measured ones on average, and anion vacancies' 0.5 eV."}}, "run_times": {"this_property": ["Our DFT code, r²SCAN single point (7 atoms, 5×5×5 k-mesh): 3 s on 4 vCPUs (AMD EPYC 9R45).", "Our DFT code, HSE06 single point with band energies (7 atoms, 75 k-points, bands at 3 k-points): 15 s on 16 vCPUs (AMD EPYC).", "Our DFT code, r²SCAN single point with band energies (7 atoms, 245 k-points, bands at 4 k-points): 6 s on 4 vCPUs (AMD EPYC).", "Our DFT code, r²SCAN DFPT Γ-point phonons, permittivity and Born charges with their ground state (7 atoms, 5×5×5 k-mesh, further k-points of its own for the field's response): 13 s on 4 vCPUs (AMD EPYC 9R45).", "pydefect, finite-size charge corrections, 25 runs: 2 to 3 s each on 4 vCPUs (Intel Xeon), summing to 51 s.", "Its runs, timed or not, include those on the perfect crystal, and the semilocal search for the defect's structures."]}}